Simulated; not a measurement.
{"material": "ZrO2 with Gd on 3.12% of the cation sites and Nb on 3.12% of the cation sites, stress-free", "series": ["Fluorite oxides with 1 Gd on cation sites and 1 Nb on cation sites, in a cell of 32 formula units, stress-free: the host changes", "ZrO2 with 1 X on cation sites and 1 Nb on cation sites, in a cell of 32 formula units, stress-free: the element X changes", "ZrO2 with n Gd on cation sites and n Nb on cation sites, in a cell of 32 formula units, stress-free: the number n changes"], "method": "Plane-wave PAW DFT in our DFT code, with static nuclei, in a neutral periodic cell of 32 formula units, Zr30GdNbO64. Structures were searched with the learned potential PET-MAD, which also proposed the steps, and relaxed on r²SCAN+rVV10's forces at the k-point (¼, ¼, ¼). Values in r²SCAN, PBEsol and LDA are each relaxed again in that functional, on its own lattice, and HSE06's are single points on the r²SCAN+rVV10 structures. Energies, gaps and charges are taken on four k-points that include Γ, after a search for lower electronic states, which also tries spin in the main method, and in the others if the gap is narrow. A gap is between the last filled and the first empty level there, a defect's included. The smooth cutoff is centred at 570 eV, or 510 eV in HSE06. The cell's edges are free and its angles held, but for the monoclinic phase's own. The polar phase's long axis is a, its polar and spacer layers alternate along b, and its polar axis is c. Space groups are those of the pure oxides. Each phase was tested for a plateau by relaxing its atoms further, towards 0.001 eV/Å, and then its cell if they moved, and any fall of over 0.5 meV per formula unit was kept. The cations are in one fixed quasi-random arrangement. The 4f shell of Gd is held in the core. Coordinations are Hoppe's effective ones, with their weighted bond lengths. The search for the tetragonal phase leans against forms in which Hf and Zr lose their eighth bond, and of two searches for a sevenfold phase, one that keeps it whole is preferred to one that half collapses. Two cells' levels are lined up by the mean electrostatic potential at their O atoms. There is no vibrational, surface or interface energy.", "known_errors": ["The checks against measurements give mean differences, for r²SCAN+rVV10 unless another method is named. Our marks were set beforehand. A value's is in brackets, and changes between compositions or stresses have to be within 50% of their size, with 80% going the right way.", "The polar phase's lattice constants, against measured ones of HfO2 with Ce, Y or Zr and of ZrO2: 0.6% off on 16 values (mark 1%). This met our marks.", "The HSE06 gap, against a film of Hf0.5Zr0.5O2: 6% too high on 1 value (mark 10%). This met our marks.", "The tetragonal phase's energy over the monoclinic's at 0 K, against the heats of that change in hot HfO2 and ZrO2: 28% too high on 2 values (mark 30%); the change is 98% off. This missed our marks.", "Whether the dopants with which one lab found a high remanent polarisation (Y, La, Sr, Ba, Nd, Sm and Er) favour polar over monoclinic HfO2, at 6.25%, more than those with a low one (Al, Ga, In, Mg, Co and Ni): 42 of 42 pairs go the right way. This met our marks. The order within either group wasn't tested.", "Which way HfO2's phases move with more Y, Sr, Ba, Mg or Ce, against experiment: 5 of 6 go the right way. This met our marks. The wrong one is Mg's.", "Other dopants weren't checked, nor the effects of vacancies or strain.", "VASP's r²SCAN+rVV10 differs by 6% on 23 energies (of 36 meV per formula unit on average).", "In undoped crystals, on 33 energies (of 47 meV per formula unit on average), the differences from the RPA are 6% for r²SCAN+rVV10, 33% for r²SCAN, 13% for PBEsol, 35% for LDA and 50% for HSE06.", "A doped cell's stress-free phases are searched twice, the second time harder. So a lower form may remain.", "Another quasi-random arrangement of the dopants changed 84 energies between phases by 24% on average, and 28 meV per formula unit at most."], "energy_over_the_polar_phase_meV_per_formula_unit": {"monoclinic (P2₁/c)": {"r²SCAN+rVV10": -30.0, "r²SCAN": -45.4, "PBEsol": -48.4, "LDA": -35.7, "HSE06": -56.5, "methods_agree_on_the_sign": "yes"}, "antipolar orthorhombic (Pbca)": {"r²SCAN+rVV10": -14.2, "r²SCAN": -9.9, "PBEsol": -11.5, "LDA": -13.8, "HSE06": -7.1, "methods_agree_on_the_sign": "yes"}, "tetragonal (P4₂/nmc)": {"r²SCAN+rVV10": 19.5, "r²SCAN": 22.7, "PBEsol": 19.7, "LDA": 4.8, "HSE06": 23.7, "methods_agree_on_the_sign": "yes"}}, "lowest_of_these": {"r²SCAN+rVV10": "monoclinic", "r²SCAN": "monoclinic", "PBEsol": "monoclinic", "LDA": "monoclinic", "HSE06": "monoclinic"}, "r²SCAN+rVV10_over_the_polar_phase_in_two_other_quasi_random_arrangements_searched_once_meV_per_formula_unit": [{"monoclinic": -30.7, "antipolar": -14.0, "tetragonal": 14.0}, {"monoclinic": -31.9, "antipolar": -13.1, "tetragonal": 18.9}], "changes": {"from": "ZrO2, stress-free", "the monoclinic (P2₁/c) phase's energy over the polar phase's, in meV per formula unit": {"r²SCAN+rVV10": 4.2, "r²SCAN": 5.0, "PBEsol": 4.3, "LDA": 3.8, "HSE06": 6.2, "methods_agree_on_the_sign": "yes"}, "the antipolar orthorhombic (Pbca) phase's energy over the polar phase's, in meV per formula unit": {"r²SCAN+rVV10": -0.4, "r²SCAN": 0.1, "PBEsol": -0.3, "LDA": -0.6, "HSE06": 0.3, "methods_agree_on_the_sign": "too close to tell"}, "the tetragonal (P4₂/nmc) phase's energy over the polar phase's, in meV per formula unit": {"r²SCAN+rVV10": -7.3, "r²SCAN": -7.7, "PBEsol": -6.3, "LDA": -5.3, "HSE06": -8.0, "methods_agree_on_the_sign": "yes"}, "the polar phase's gap, in eV": {"r²SCAN+rVV10": -0.83, "r²SCAN": -0.82, "PBEsol": -0.72, "LDA": -0.74, "HSE06": -0.86, "methods_agree_on_the_sign": "yes"}, "the polar phase's last filled and first empty levels, in eV": {"HSE06": [0.02, -0.84]}}, "phases": {"polar orthorhombic (Pca2₁)": {"search": "PET-MAD relaxed 51 starts, of which 51 kept this phase, and r²SCAN+rVV10 refined 2.", "r²SCAN+rVV10": {"a_b_c_A": [5.278, 5.067, 5.09], "volume_per_cation_site_A3": 34.03, "by_element": {"Gd": {"coordination": 6.8, "bond_A": 2.291, "bader_charge_e": 2.21}, "Zr": {"coordination": 6.7, "bond_A": 2.146, "bader_charge_e": 2.69}, "Nb": {"coordination": 6.4, "bond_A": 2.044, "bader_charge_e": 2.88}, "O": {"coordination": 3.4, "bond_A": 2.143, "bader_charge_e": -1.34}}, "mean_anion_shifts_from_fluorite_A": {"tetragonal_along_a": 0.359, "polar_along_c": 0.287, "antipolar_along_c": 0.28}, "rms_shift_from_the_pure_phase_A": 0.06}, "r²SCAN": {"a_b_c_A": [5.294, 5.079, 5.105]}, "PBEsol": {"a_b_c_A": [5.263, 5.057, 5.078]}, "LDA": {"a_b_c_A": [5.218, 5.023, 5.038]}, "gap_eV": {"r²SCAN+rVV10": 3.57, "r²SCAN": 3.58, "PBEsol": 3.15, "LDA": 3.16, "HSE06": 4.66}}, "monoclinic (P2₁/c)": {"search": "PET-MAD relaxed 51 starts, of which 51 kept this phase, and r²SCAN+rVV10 refined 2.", "r²SCAN+rVV10": {"a_b_c_A": [5.288, 5.132, 5.239], "angles_deg": [90.0, 90.0, 99.0], "volume_per_cation_site_A3": 35.1, "by_element": {"Gd": {"coordination": 6.8, "bond_A": 2.282, "bader_charge_e": 2.19}, "Zr": {"coordination": 6.7, "bond_A": 2.143, "bader_charge_e": 2.68}, "Nb": {"coordination": 6.4, "bond_A": 2.044, "bader_charge_e": 2.87}, "O": {"coordination": 3.4, "bond_A": 2.142, "bader_charge_e": -1.34}}}, "r²SCAN": {"a_b_c_A": [5.334, 5.159, 5.232], "angles_deg": [90.0, 90.0, 99.3]}, "PBEsol": {"a_b_c_A": [5.298, 5.133, 5.217], "angles_deg": [90.0, 90.0, 99.5]}, "LDA": {"a_b_c_A": [5.239, 5.089, 5.189], "angles_deg": [90.0, 90.0, 99.4]}, "gap_eV": {"r²SCAN+rVV10": 3.53, "r²SCAN": 3.47, "PBEsol": 3.07, "LDA": 3.13, "HSE06": 4.6}, "last_filled_and_first_empty_levels'_shifts_from_the_polar_phase_eV": {"HSE06": [-0.02, -0.08]}}, "antipolar orthorhombic (Pbca)": {"search": "PET-MAD relaxed 51 starts, of which 51 kept this phase, and r²SCAN+rVV10 refined 2.", "r²SCAN+rVV10": {"a_b_c_A": [5.265, 5.038, 5.09], "volume_per_cation_site_A3": 33.75, "by_element": {"Gd": {"coordination": 6.9, "bond_A": 2.295, "bader_charge_e": 2.21}, "Zr": {"coordination": 6.8, "bond_A": 2.15, "bader_charge_e": 2.69}, "Nb": {"coordination": 6.6, "bond_A": 2.051, "bader_charge_e": 2.88}, "O": {"coordination": 3.4, "bond_A": 2.146, "bader_charge_e": -1.34}}}, "r²SCAN": {"a_b_c_A": [5.274, 5.052, 5.105]}, "PBEsol": {"a_b_c_A": [5.252, 5.028, 5.078]}, "LDA": {"a_b_c_A": [5.215, 4.992, 5.036]}, "gap_eV": {"r²SCAN+rVV10": 3.64, "r²SCAN": 3.63, "PBEsol": 3.21, "LDA": 3.24, "HSE06": 4.74}, "last_filled_and_first_empty_levels'_shifts_from_the_polar_phase_eV": {"HSE06": [-0.13, -0.05]}}, "tetragonal (P4₂/nmc)": {"search": "PET-MAD relaxed 51 starts, of which 51 kept this phase, and r²SCAN+rVV10 refined 2.", "r²SCAN+rVV10": {"a_b_c_A": [5.211, 5.093, 5.088], "volume_per_cation_site_A3": 33.75, "by_element": {"Gd": {"coordination": 7.7, "bond_A": 2.326, "bader_charge_e": 2.22}, "Zr": {"coordination": 6.6, "bond_A": 2.154, "bader_charge_e": 2.7}, "Nb": {"coordination": 4.2, "bond_A": 1.918, "bader_charge_e": 2.84}, "O": {"coordination": 3.3, "bond_A": 2.149, "bader_charge_e": -1.34}}, "rms_shift_from_the_pure_phase_A": 0.08, "share_of_Hf_and_Zr_with_eight_bonds_of_those_that_vacancies_allow": 1}, "r²SCAN": {"a_b_c_A": [5.237, 5.103, 5.099]}, "PBEsol": {"a_b_c_A": [5.187, 5.081, 5.075]}, "LDA": {"a_b_c_A": [5.115, 5.044, 5.037]}, "gap_eV": {"r²SCAN+rVV10": 3.88, "r²SCAN": 3.89, "PBEsol": 3.46, "LDA": 3.41, "HSE06": 4.98}, "last_filled_and_first_empty_levels'_shifts_from_the_polar_phase_eV": {"HSE06": [-0.18, 0.14]}}, "non-polar orthorhombic (Pbcn)": {"search": "PET-MAD relaxed 51 starts, of which 51 kept this phase, and r²SCAN+rVV10 refined 2.", "not_found": "In r²SCAN+rVV10 it relaxed to a structure nearer to the tetragonal phase. It ended 0.08 Å rms from the pure tetragonal phase, with 0 atoms over 0.7 Å from its sites, and 4% of the way to the monoclinic phase. That end lies at +19.5 meV per formula unit from the polar phase."}}, "r²SCAN+rVV10_structure_of_the_polar_phase": {"cell_A": [[10.555, 0.0, 0.0], [0.0, 10.135, 0.0], [0.0, 0.0, 10.181]], "fractional_positions": {"Gd": "0.0112 0.0063 0.0009", "Zr": "0.0162 0.0085 0.5004; 0.9844 0.2430 0.2519; 0.9860 0.2409 0.7503; 0.0149 0.5081 0.0002; 0.0156 0.5093 0.4995; 0.9833 0.7427 0.2524; 0.9837 0.7399 0.7492; 0.2351 0.0103 0.2515; 0.2352 0.0077 0.7486; 0.2636 0.2396 0.9961; 0.2652 0.2419 0.5006; 0.2348 0.5080 0.7510; 0.2681 0.7423 0.9981; 0.2652 0.7419 0.5007; 0.5151 0.0086 0.0009; 0.5156 0.0071 0.5000; 0.4871 0.2421 0.2525; 0.4849 0.2403 0.7505; 0.5157 0.5080 0.9992; 0.5156 0.5067 0.5005; 0.4843 0.7425 0.2483; 0.4858 0.7409 0.7489; 0.7353 0.0105 0.2494; 0.7345 0.0086 0.7505; 0.7644 0.2431 0.0013; 0.7665 0.2416 0.5018; 0.7338 0.5106 0.2502; 0.7346 0.5074 0.7486; 0.7663 0.7396 0.9969; 0.7643 0.7423 0.5007", "Nb": "0.2338 0.5096 0.2484", "O": "0.1379 0.1527 0.1316; 0.1162 0.1451 0.3774; 0.1343 0.1429 0.6238; 0.1247 0.1516 0.8703; 0.0700 0.4174 0.1889; 0.1876 0.4128 0.4220; 0.0685 0.4084 0.6768; 0.1842 0.4116 0.9327; 0.1413 0.6397 0.1294; 0.1167 0.6428 0.3743; 0.1354 0.6424 0.6251; 0.1159 0.6421 0.8764; 0.0726 0.9070 0.1955; 0.1871 0.9121 0.4362; 0.0660 0.9095 0.6817; 0.1919 0.9049 0.9237; 0.3841 0.1141 0.1264; 0.3664 0.1069 0.3767; 0.3848 0.1066 0.6251; 0.3679 0.1035 0.8757; 0.3134 0.3546 0.1869; 0.4348 0.3388 0.4326; 0.3162 0.3400 0.6807; 0.4318 0.3404 0.9314; 0.3819 0.6028 0.1278; 0.3593 0.6023 0.3706; 0.3848 0.6052 0.6235; 0.3676 0.6056 0.8746; 0.3201 0.8436 0.1772; 0.4343 0.8374 0.4294; 0.3188 0.8390 0.6793; 0.4389 0.8369 0.9317; 0.6326 0.1456 0.1263; 0.6159 0.1442 0.3760; 0.6347 0.1433 0.6257; 0.6133 0.1435 0.8765; 0.5660 0.4092 0.1798; 0.6841 0.4092 0.4300; 0.5663 0.4084 0.6797; 0.6817 0.4092 0.9295; 0.6328 0.6444 0.1257; 0.6126 0.6432 0.3759; 0.6342 0.6429 0.6252; 0.6173 0.6432 0.8747; 0.5671 0.9111 0.1819; 0.6839 0.9100 0.4300; 0.5663 0.9094 0.6793; 0.6846 0.9114 0.9314; 0.8767 0.1153 0.1331; 0.8667 0.1069 0.3781; 0.8855 0.1056 0.6260; 0.8590 0.1146 0.8715; 0.8198 0.3483 0.1795; 0.9351 0.3409 0.4318; 0.8179 0.3407 0.6799; 0.9371 0.3385 0.9340; 0.8854 0.6094 0.1248; 0.8644 0.6069 0.3754; 0.8842 0.6053 0.6239; 0.8660 0.5963 0.8743; 0.8199 0.8450 0.1761; 0.9339 0.8386 0.4323; 0.8151 0.8397 0.6790; 0.9288 0.8255 0.9229"}}, "run_times": ["one phase's search with PET-MAD, and its r²SCAN+rVV10 relaxations in our DFT code, 20 runs (96 atoms): 168 to 436 s each on 8 vCPUs (AMD EPYC, Intel Xeon).", "tighter r²SCAN+rVV10 relaxations of the phases in our DFT code, 12 runs (96 atoms): 36 to 356 s each on 8 vCPUs (AMD EPYC, Intel Xeon).", "r²SCAN+rVV10 single points in our DFT code, with a search for lower electronic states and Bader charges (96 atoms): 1,109 s on 16 vCPUs (AMD EPYC).", "the phases, bands and saddle relaxed again in r²SCAN, in our DFT code, with steps from PET-MAD (96 atoms): 1,739 s on 8 vCPUs (AMD EPYC).", "tighter r²SCAN relaxations of the phases in our DFT code (96 atoms): 736 s on 8 vCPUs (Intel Xeon).", "r²SCAN single points in our DFT code, with a search for lower electronic states (96 atoms): 355 s on 16 vCPUs (AMD EPYC).", "the phases, bands and saddle relaxed again in PBEsol, in our DFT code, with steps from PET-MAD (96 atoms): 1,563 s on 8 vCPUs (AMD EPYC).", "tighter PBEsol relaxations of the phases in our DFT code (96 atoms): 161 s on 8 vCPUs (AMD EPYC).", "PBEsol single points in our DFT code, with a search for lower electronic states (96 atoms): 330 s on 16 vCPUs (AMD EPYC).", "the phases, bands and saddle relaxed again in LDA, in our DFT code, with steps from PET-MAD (96 atoms): 2,774 s on 8 vCPUs (AMD EPYC).", "tighter LDA relaxations of the phases in our DFT code (96 atoms): 300 s on 8 vCPUs (Intel Xeon).", "LDA single points in our DFT code, with a search for lower electronic states (96 atoms): 181 s on 16 vCPUs (AMD EPYC).", "HSE06 single points in our DFT code, with a search for lower electronic states (96 atoms): 57 s on one H200.", "r²SCAN+rVV10 single points in our DFT code, with a search for lower electronic states, 3 runs (96 atoms): 121 to 242 s each on 16 vCPUs (AMD EPYC, Intel Xeon).", "HSE06 single points in our DFT code, with a search for lower electronic states (96 atoms): 65 s on one H100."]}